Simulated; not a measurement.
{"formula": "In2O3", "space_group": "R-3c", "property": "point defect", "of": {"defect": "O vacancy"}, "method": {"name": "DD-RSH-CAM supercell at one k-point, with the atoms held where r²SCAN left them after a search in PBEsol, and corrected for its size", "program": "VASP 6.6.1, with our DFT code for the band gap and the permittivities, and pydefect 0.10.1 for the correction", "known_error": "Seven anion vacancies' levels were 0.2 eV from measured ones on average."}, "notes": ["Charges from +2 to 0 were calculated, in a supercell of 60 atoms whose images lie 9.7 Å apart. There, at one mean-value k-point, away from Γ, VASP relaxed six defect structures with PBEsol, and then, with r²SCAN, the best at each charge that the defect held. A relaxation stops, often at its first step in the second functional, once it is predicted to gain under 4 meV more in the first or 8 meV in the second, and that gain is counted. One that runs out of steps may have up to 50 meV left. The size correction (after Kumagai and Oba) uses a static permittivity of 11.1 to 14.0 by axis.", "The remaining notes are on the crystal's structure and ground state.", "The measured crystal that matches it was made under high pressure, and may be only metastable at normal pressure.", "A real form can lie above another if it is made at high pressure or temperature. DFT can also misrank two forms, as r²SCAN puts rutile above anatase, and hcp Co above bcc.", "The gap of an oxide of Zn, Cd, In or tetravalent Sn in r²SCAN is often half the real one."], "caution": "Some of these results are doubtful; see the notes after them.", "structure": {"cell": {"a": 5.508, "c": 14.561}, "sites": [["In", "12c", 0, 0, 0.143], ["O", "18e", 0.2966, 0, 0.25]], "relaxed_in": "r²SCAN", "starting_structure": "a measured one from the Crystallography Open Database"}, "values": {"host_band_gap_eV": 3.7, "stable_charges": [2, 1, 0], "further_charges_may_be_stable": true, "transition_levels": [{"charges": "+2/+1", "above_valence_band_eV": 3.27, "below_conduction_band_eV": 0.44}, {"charges": "+1/0", "above_valence_band_eV": 3.36, "below_conduction_band_eV": 0.34}]}, "ground_state": {"method": "r²SCAN", "program": "our DFT code", "energy_above_hull_meV_per_atom": 21, "magnetic_order": "none"}, "notes_on_the_results": {"notes": ["VASP then ran DD-RSH-CAM on three of the defect's structures and on the perfect cell, with the atoms held. Those are the states that were stable in r²SCAN or might become so, and the hybrid hasn't tested any other charge. The valence-band top is the perfect cell's highest level, moved by r²SCAN's step from its k-point to the true top, and the gap of 3.7 eV is DD-RSH-CAM's by our DFT code. DD-RSH-CAM's share of exact exchange falls from 100% at short range to 22% at long range, which is the inverse of the crystal's electronic permittivity, and is half way between at 0.3 Å.", "As the Fermi level rises through the gap, the defect's charge goes from +2 to +1, then 0. (+2/+1) lies 3.27 eV above the valence-band top and 0.44 eV below the conduction-band bottom. (+1/0) lies 3.36 eV above the valence-band top and 0.34 eV below the conduction-band bottom. No negative state was found to be stable in the gap.", "Counting from the valence-band top, the study from r²SCAN's energies, in HSE06's gap of 2.7 eV, has (+2/+1) at 2.46 eV; (+1/0) at 2.59 eV. That puts (+2/+1) 0.27 eV and (+1/0) 0.14 eV below HSE06's conduction-band bottom.", "At a charge of +2, its 4 nearest In (at first 2.13 to 2.26 Å away) move about 0.2 Å outwards. At a charge of +1, with one unpaired electron and 46% of the atoms' spin on two In and three O, its 4 nearest In (at first 2.13 to 2.26 Å away) move about 0.05 Å outwards. At a charge of 0, its 4 nearest In (at first 2.13 to 2.26 Å away) move by up to 0.1 Å outwards and 0.2 Å inwards.", "No run was made at a negative charge, since the search stops where PBEsol shows no level of the defect's own for more electrons, so such a state isn't ruled out.", "The charge +1 is stable by only 0.04 eV, which is within this method's error, so it may not be stable at all. In our tests on nine oxides of Zn, Cd or main-group metals, DD-RSH-CAM's gap was always wider than the measured one, by 0.7 eV on average. So this gap may be too wide, and levels may lie nearer one edge or both than is given.", "The remaining notes are on the crystal's structure and ground state.", "The crystal lies 21 meV per atom above another structure of this formula, a measured one (COD 2310009) in space group Ia-3."]}, "run_times": {"this_property": ["Our DFT code, r²SCAN DFPT permittivity and Born charges with their ground state (10 atoms, 5×5×5 k-mesh, further k-points of its own for the field's response): 57 s on 4 vCPUs (Intel Xeon 6975P-C).", "Our DFT code, RPA@r²SCAN dielectric matrix at one q-point with its ground state (10 atoms, 4 k-points, 1,145 empty bands, 150 eV screening cutoff): 6 s on 16 vCPUs (AMD EPYC).", "Our DFT code, DD-RSH-CAM single point (10 atoms, 4×4×4 k-mesh): 13 s on 16 vCPUs (AMD EPYC).", "Our DFT code, DD-RSH-CAM's screened stand-in single point with band energies (10 atoms, 4×4×4 k-mesh, bands at 1 k-point): 38 s on 16 vCPUs (Intel Xeon).", "Our DFT code, r²SCAN single point (10 atoms, 4×4×4 k-mesh): 6 s on 4 vCPUs (Intel Xeon Platinum 8488C).", "Our DFT code, HSE06 single point with band energies, 2 runs (10 atoms, 4×4×4 k-mesh, bands at 1 k-point): 9 to 13 s each on 16 vCPUs (AMD EPYC).", "Our DFT code, r²SCAN single point with band energies (10 atoms, 196 k-points, bands at 4 k-points): 11 s on 4 vCPUs (Intel Xeon).", "Our DFT code, r²SCAN DFPT Γ-point phonons, permittivity and Born charges with their ground state (10 atoms, 5×5×5 k-mesh, further k-points of its own for the field's response): 52 s on 4 vCPUs (Intel Xeon 6975P-C).", "pydefect, finite-size charge corrections, 8 runs: 2 to 3 s each on 4 vCPUs (AMD EPYC), summing to 18 s.", "Its runs, timed or not, include those on the perfect crystal, and the semilocal search for the defect's structures."]}}